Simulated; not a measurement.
{"formula": "RbLi2Sb", "space_group": "Pmmn", "property": "orbital make-up of the electronic states", "method": {"name": "r²SCAN+rVV10, with Löwdin's projections of the states", "program": "our DFT code", "known_error": "In our tests on 61 crystals, our DFT code and VASP agreed within 0.05 eV on a centre and 1 point on a share nine times in ten, but another choice of orbitals often changes a share by 10 to 60% of itself, and typically moves a centre by 0.1 eV, or by 0.3 for an early metal's d and 0.7 for a metal's p."}, "notes": ["Our DFT code projects the states on free atoms' orbitals, made orthogonal by Löwdin's method, and our own script averages over energy, so counts and shares are approximate.", "A shell's centre is the mean energy of the middle 80% of its filled states, over all its element's atoms, and its marks are the means around their 10% and 90% points. Its count includes its share of the bonds, so a formally empty shell has one too.", "Energies are from the valence-band top, and states are counted down to −17 eV. A shell may have gaps between its marks, so its centre is a mean and needn't be a level. Weight in a distant band can pull a mark far out, and the centre too.", "The shares of the highest filled and the lowest empty state are means over any states that are degenerate with them. Those within 0.3 eV can differ, since a flatter band nearby can outweigh that state.", "These states are calculated without spin–orbit coupling, which would split Rb 4p and Sb 5p.", "The remaining notes are on the crystal's structure and ground state.", "The gap in r²SCAN+rVV10 is typically 20 to 30% too narrow, by our tests."], "caution": "Some of these results are doubtful; see the notes after them.", "structure": {"origin_choice": 2, "cell": {"a": 4.773, "b": 7.313, "c": 6.666}, "sites": [["Rb", "2a", 0.25, 0.25, 0.1074], ["Li", "4e", 0.25, 0.0587, 0.5922], ["Sb", "2b", 0.25, 0.75, 0.3447]], "relaxed_in": "r²SCAN+rVV10", "starting_structure": "a calculated one, made by putting other elements into a structure from the Materials Project or the Crystallography Open Database and relaxing it with the learned potential PET-OMat"}, "values": {"filled_shells": {"Rb 4p": {"electrons_per_atom": 6.0, "centre_eV": -12.13, "lower_mark_eV": -12.2, "upper_mark_eV": -12.1}, "Sb 5s": {"electrons_per_atom": 1.7, "centre_eV": -8.12, "lower_mark_eV": -8.3, "upper_mark_eV": -7.6}, "Sb 5p": {"electrons_per_atom": 4.9, "centre_eV": -1.22, "lower_mark_eV": -2.2, "upper_mark_eV": -0.5}}, "shares_within_0.3_eV_of_the_valence_band_top_percent": {"Sb 5p": 95, "the rest": 5}, "shares_within_0.3_eV_of_the_conduction_band_bottom_percent": {"Sb 5s": 20, "Sb 5p": 7, "the rest": 72}, "shares_of_the_highest_filled_state_percent": {"Sb 5p": 98, "the rest": 2}, "shares_of_the_lowest_empty_state_percent": {"Sb 5s": 26, "Sb 5p": 2, "the rest": 72}}, "ground_state": {"method": "r²SCAN+rVV10", "program": "our DFT code", "energy_above_hull_meV_per_atom": 0, "magnetic_order": "none"}, "notes_on_the_results": {"notes": ["The highest energy at which Rb 4p holds most of the states is −12.01 eV, and the next band begins 3.50 eV above that.", "The rest of the states lies in shells that aren't named, such as most elements' outer s, or in no orbital, as between the atoms. At the conduction-band bottom it is so large that the named shells are a poor description. Most metals' empty p shells aren't projected on, so their neighbours' counts and shares take in part of that weight."]}, "run_times": {"this_property": ["Our DFT code, r²SCAN+rVV10 single point with density of states (8 atoms, 96 k-points, 864-point k-mesh for the density of states): 12 s on 16 vCPUs (AMD EPYC)."]}}